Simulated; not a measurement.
{"title": "AsH₃(g) → AsH₂* + H*, at two neighbouring rebonded atoms at a step's foot (bare Ge and bare Ge) on otherwise H-covered Si(001)-2×1 with rebonded SB steps", "sort": "dissociative adsorption", "process": "epitaxy on Si from the vapour, or its doping, pretreatment or contamination", "equation": "AsH₃(g) → AsH₂* + H*", "surface": "H-covered Si(001)-2×1 with rebonded SB steps: a strip of the top layer, three dimers long, that repeats every eight surface spacings. The steps cross its dimer rows, and the lower terrace's first atoms are bonded to their edges. Each dangling bond bears H, except at the reacting site. The site is two neighbouring rebonded atoms at a step's foot (Ge and Ge), which are bare. What it costs to uncover a site isn't counted. In the equation, * marks a group on the surface.", "molecules": ["arsine"], "series": [{"series": "dissociative adsorption, as the face changes (reaction: AsH₃(g) → AsH₂* + H*; crystal: Si; cover of the other sites: H; site's atoms: Ge and Ge)", "what_changes": "the face", "here": "(001)-2×1 with rebonded SB steps, at two neighbouring rebonded atoms at a step's foot (bare Ge and bare Ge)"}, {"series": "dissociative adsorption, as the site's atoms change (reaction: AsH₃(g) → AsH₂* + H*; crystal: Si; face: (001)-2×1 with rebonded SB steps; cover of the other sites: H; site: two neighbouring rebonded atoms at a step's foot)", "what_changes": "the site's atoms", "here": "at two neighbouring rebonded atoms at a step's foot (bare Ge and bare Ge)"}, {"series": "dissociative adsorption, as the reaction changes (crystal: Si; face: (001)-2×1 with rebonded SB steps; cover of the other sites: H; at two neighbouring rebonded atoms at a step's foot (bare Ge and bare Ge))", "what_changes": "the reaction", "here": "AsH₃(g) → AsH₂* + H*"}], "method": {"slab": "The slab has 7 atomic layers, and was built at the bulk's r²SCAN+rVV10 lattice constants. Its lowest two layers are held, as is the underside's ending of H. The top's reconstruction and cover were chosen, and weren't tested against others. For this record DFT relaxed all but the 128 held atoms of the slab's 294 (Ge₂Si₂₀₂H₉₀), in a periodic cell of 15.37 by 30.75 Å at 90° (4.73 nm²) that is 25 Å high.", "dft": "Plane-wave PAW DFT in our DFT code, with a cutoff of 510 eV (around which the plane waves fade out), the single k-point (0.25, 0.25), Gaussian smearing of 0.02 eV and a dipole correction. Each gas is one molecule in a box, at the same cutoff. Structures were converged on r²SCAN+rVV10's own forces, to 0.03 eV/Å unless a doubt says otherwise, by our optimiser, in which a learned potential only chooses the next point. Each energy is then a single point with a search for lower electronic states, magnetic ones included. The values in HSE06-D3(BJ), rev-vdW-DF2 and RPBE are such single points on r²SCAN+rVV10's structures, and not those methods' own minima or saddles. RPBE has no dispersion term, so can put a state that dispersion binds, as it does a large adsorbed molecule, far too high.", "search": "Paths were searched with the potential PET-MAD (PET-MAD-S 1.6, learned from r²SCAN without spin), with D3(BJ) added. From 2 choices of reacting atoms it relaxed 105 poses with the bonds half made, tried to climb from 11 of them to saddles, and drove the bonds from 10 other starts, and found 16 paths, repeats included. DFT puts this surface lowest with opposed spins on its two bare atoms, but the potential knows no spin and searched on the closed shell's structure, so a radical's route could have been missed. 3 of the lowest paths were then tried in DFT. The record gives one that runs downhill from the gas if there is one, and otherwise the lowest, preferring those without side reactions. Each saddle has a negative curvature in DFT, and was followed down on both sides. A lower path, or another reaction altogether, may exist. Any barrier between the gas and the path's start wasn't searched for in DFT.", "zero_point_terms": "They are harmonic, from the vibrations of 11 atoms at and around the reacting bonds, with all the others held. Each is for r²SCAN+rVV10's own states, and needn't suit a method whose value is between others."}, "known_errors": ["This sort of step missed our check against measurements. Against 3 measured activation energies of hydrides' and HCl's sticking on Si(001) and Ge(001), with zero-point terms added and the lowest of our mechanisms for each, r²SCAN+rVV10 was off by 0.33 eV on average (98% of their mean size), and too low in each. On the same structures the error was 0.26 eV (77%) in HSE06-D3(BJ), 0.21 eV (62%) in rev-vdW-DF2, 0.19 eV (57%) in RPBE. An apparent activation energy of sticking is only a rough measure of the saddle's energy from the gas.", "In 94 random steps of this kind, a second search with two to four times the tries found a path more than 0.1 eV lower, or one with no barrier, in 6, where barriers averaged 1.0 eV. Six slower ones hadn't ended, and neither search can find a mechanism that wasn't among its routes.", "On our structures, mostly of non-metals, VASP's single points repeated 133 of r²SCAN+rVV10's barriers to 0.008 eV on average (1% of their mean size), and 159 reaction energies to 0.012 eV (1%). A finer k-mesh moved such values by under 0.01 eV on average (under 1%), and by 0.17 eV at most.", "Energies are electronic ones, extrapolated to no smearing, with no zero-point, thermal or entropy terms and no spin–orbit coupling. They hold for this slab and coverage, and the slab's size wasn't varied for this case."], "reacting_bonds": {"site_and_mechanism": "AsH₂ goes to a surface Ge atom and H to the other", "bonds_to_form": ["As295–Ge23", "H296–Ge24"], "bonds_to_break": ["As295–H296"]}, "outcome": "One saddle was found on the path.", "values": [{"quantity": "barrier", "definition": "The energy of the saddle less that of the path's start.", "eV": {"r²SCAN+rVV10": 0.1, "HSE06-D3(BJ)": 0.13, "rev-vdW-DF2": 0.15, "RPBE": 0.19}, "agreement": "The slab's 3 methods with dispersion span 0.05 eV.", "zero_point_term_to_add_eV": {"r²SCAN+rVV10": -0.08}}, {"quantity": "saddle's energy from the gas", "definition": "The energy of the saddle less that of the reactants apart. It's negative where the saddle lies below the gas's level.", "eV": {"r²SCAN+rVV10": -0.62, "HSE06-D3(BJ)": -0.81, "rev-vdW-DF2": -0.63, "RPBE": -0.2}, "agreement": "The slab's 3 methods with dispersion agree on the sign, and span 0.19 eV, or 31% of r²SCAN+rVV10's value. RPBE, without dispersion, has the same sign as r²SCAN+rVV10.", "zero_point_term_to_add_eV": {"r²SCAN+rVV10": -0.02}}, {"quantity": "reverse barrier", "definition": "The energy of the saddle less that of the path's end.", "eV": {"r²SCAN+rVV10": 1.56, "HSE06-D3(BJ)": 1.52, "rev-vdW-DF2": 1.41, "RPBE": 1.46}, "agreement": "The slab's 3 methods with dispersion span 0.15 eV, or 10% of r²SCAN+rVV10's value.", "zero_point_term_to_add_eV": {"r²SCAN+rVV10": -0.07}}, {"quantity": "adsorption energy", "definition": "The energy of the path's start less that of the reactants apart. It's negative where the gas binds. In that state Ge23–As295 formed already, though none of the step's bonds has parted. Only places near the reacting sites were searched.", "eV": {"r²SCAN+rVV10": -0.72, "HSE06-D3(BJ)": -0.93, "rev-vdW-DF2": -0.78, "RPBE": -0.38}, "agreement": "The slab's 3 methods with dispersion agree on the sign, and span 0.21 eV, or 29% of r²SCAN+rVV10's value. RPBE, without dispersion, has the same sign as r²SCAN+rVV10.", "zero_point_term_to_add_eV": {"r²SCAN+rVV10": 0.06}}, {"quantity": "reaction energy", "definition": "The energy of the path's end less that of the reactants apart. It's negative where the step releases energy. The product is the minimum in which this path ends, and may not be the lowest.", "eV": {"r²SCAN+rVV10": -2.18, "HSE06-D3(BJ)": -2.33, "rev-vdW-DF2": -2.05, "RPBE": -1.66}, "agreement": "The slab's 3 methods with dispersion agree on the sign, and span 0.28 eV, or 13% of r²SCAN+rVV10's value. RPBE, without dispersion, has the same sign as r²SCAN+rVV10.", "zero_point_term_to_add_eV": {"r²SCAN+rVV10": 0.05}}], "rate_constants": {"about": "log₁₀ of rates in s⁻¹ over one saddle at one site, by harmonic transition-state theory. Each takes its method's energies, and r²SCAN+rVV10's quantum vibrations of the atoms that the zero-point terms cover, with those under 50 cm⁻¹ raised to that. The spread is that of the methods with dispersion. It isn't the whole error, since tunnelling, other paths, anharmonic motion and the other atoms' entropy are left out. None is given where a barrier is too low for the theory, or from a molecule that the method binds by under 3kT. They haven't been checked against measurements, and aren't rates of growth or etching.", "tables": [{"of": "From the path's start over the saddle. The molecule can desorb instead, so this doesn't rank gases by how readily they react.", "rates": [{"celsius": 400, "log10_per_second": {"r²SCAN+rVV10": null, "HSE06-D3(BJ)": 11.5, "rev-vdW-DF2": 11.3, "RPBE": 11.0}}, {"celsius": 600, "log10_per_second": {"r²SCAN+rVV10": null, "HSE06-D3(BJ)": 11.6, "rev-vdW-DF2": 11.5, "RPBE": 11.2}}, {"celsius": 800, "log10_per_second": {"r²SCAN+rVV10": null, "HSE06-D3(BJ)": 11.7, "rev-vdW-DF2": 11.6, "RPBE": 11.4}}, {"celsius": 1000, "log10_per_second": {"r²SCAN+rVV10": null, "HSE06-D3(BJ)": 11.7, "rev-vdW-DF2": 11.6, "RPBE": null}}]}, {"of": "Backwards from the path's end over the saddle.", "rates": [{"celsius": 400, "log10_per_second": {"r²SCAN+rVV10": 1.4, "HSE06-D3(BJ)": 1.7, "rev-vdW-DF2": 2.5, "RPBE": 2.2}, "spread_in_decades": 1.1}, {"celsius": 600, "log10_per_second": {"r²SCAN+rVV10": 4.0, "HSE06-D3(BJ)": 4.2, "rev-vdW-DF2": 4.9, "RPBE": 4.6}, "spread_in_decades": 0.9}, {"celsius": 800, "log10_per_second": {"r²SCAN+rVV10": 5.7, "HSE06-D3(BJ)": 5.8, "rev-vdW-DF2": 6.4, "RPBE": 6.2}, "spread_in_decades": 0.7}, {"celsius": 1000, "log10_per_second": {"r²SCAN+rVV10": 6.8, "HSE06-D3(BJ)": 6.9, "rev-vdW-DF2": 7.4, "RPBE": 7.2}, "spread_in_decades": 0.6}]}]}, "notes": ["In the potential, 3 of the 16 paths that were found reached the product with no saddle."], "states": {"about": "All of these are r²SCAN+rVV10's, unless a key names another method. An atom's number is its place in the cell, and a bonded neighbour is any atom within about 1.3 times the sum of the covalent radii, which at a saddle can be a mere contact. Energies count from the surface before the step, with any arriving gas far away. An imaginary wavenumber is from DFT's curvature along a direction that the optimiser's model gave, so its size is a lower limit. Stiff vibrations are the harmonic ones above 1300 cm⁻¹, of the atoms around the reacting bonds alone. Bader's charges are left out where their basins were doubtful, and on a slab with covalent bonds between like atoms, where their signs can mislead. Löwdin's are on another scale, and are too positive by the electrons that their orbitals miss, as their mean shows. Atoms' moments are Hirshfeld's. A slab's gap and edges are those of the whole thin slab at its k-points, surface states and underside included, so they aren't the material's own. Those points omit Γ, so they can overstate even the slab's gap, and serve only to compare states. Where a molecule has no bound empty level, its LUMO is a state of its box. The dipole is the whole cell's, and is positive where its positive end is on top.", "in_order": [{"state": "the surface before the step", "is": "a minimum", "bonded_neighbours_Å": {"Ge23": "Si55 2.43, Si54 2.44, Si27 2.58", "Ge24": "Si55 2.43, Si56 2.44, Si28 2.58"}, "loewdin_charges_e": {"Ge23": -0.03, "Ge24": -0.03, "mean of all atoms": 0.04}, "moments_muB": {"cell": 0.0, "Ge23": 0.52, "Ge24": -0.52}, "gap_eV": {"r²SCAN+rVV10": 1.04, "HSE06-D3(BJ)": 1.38}, "band_edges_from_the_vacuum_eV": {"r²SCAN+rVV10": {"highest_filled": -5.06, "lowest_empty": -4.02}, "HSE06-D3(BJ)": {"highest_filled": -5.23, "lowest_empty": -3.85}}, "dipole_e_Å": 0.46}, {"state": "the arriving gas", "is": "a molecule of AsH₃", "lengths_Å": {"As295–H296": 1.52}, "stiff_vibrations_per_cm": [2189, 2204, 2204], "bonded_neighbours_Å": {"As295": "H298 1.52, H297 1.52, H296 1.52", "H296": "As295 1.52"}, "loewdin_charges_e": {"As295": 0.09, "H296": 0.03, "mean of all atoms": 0.04}, "homo_lumo_gap_eV": {"r²SCAN+rVV10": 6.79, "HSE06-D3(BJ)": 6.85}}, {"state": "the path's start", "is": "a minimum", "energy_eV": -0.72, "lengths_Å": {"As295–Ge23": 2.53, "H296–Ge24": 3.59, "As295–H296": 1.5}, "stiff_vibrations_per_cm": [2240, 2267, 2288], "bonded_neighbours_Å": {"Ge23": "Si55 2.43, Si54 2.43, Si27 2.56, As295 2.53", "Ge24": "Si55 2.49, Si56 2.51, Si28 2.68", "As295": "H296 1.50, H297 1.50, H298 1.50, Ge23 2.53", "H296": "As295 1.50"}, "loewdin_charges_e": {"Ge23": 0.03, "Ge24": -0.25, "As295": 0.42, "H296": 0.08, "mean of all atoms": 0.04}, "gap_eV": {"r²SCAN+rVV10": 1.14, "HSE06-D3(BJ)": 1.51}, "dipole_e_Å": 0.96}, {"state": "the saddle", "is": "a saddle", "energy_eV": -0.62, "lengths_Å": {"As295–Ge23": 2.45, "H296–Ge24": 2.1, "As295–H296": 1.65}, "angles_deg": {"H296–As295–Ge23": 98, "As295–H296–Ge24": 142}, "imaginary_wavenumber_per_cm": 358, "stiff_vibrations_per_cm": [2218, 2260], "bonded_neighbours_Å": {"Ge23": "Si54 2.43, Si55 2.45, Si27 2.55, As295 2.45", "Ge24": "Si55 2.48, Si56 2.49, Si28 2.65", "As295": "H297 1.50, H298 1.50, H296 1.65, Ge23 2.45", "H296": "As295 1.65"}, "loewdin_charges_e": {"Ge23": 0.01, "Ge24": -0.22, "As295": 0.33, "H296": 0.05, "mean of all atoms": 0.04}, "gap_eV": {"r²SCAN+rVV10": 1.18, "HSE06-D3(BJ)": 1.54}, "dipole_e_Å": 0.83}, {"state": "the path's end", "is": "a minimum", "energy_eV": -2.18, "lengths_Å": {"As295–Ge23": 2.45, "H296–Ge24": 1.54, "As295–H296": 3.76}, "stiff_vibrations_per_cm": [2056, 2154, 2169], "bonded_neighbours_Å": {"Ge23": "Si55 2.43, Si54 2.44, Si27 2.56, As295 2.45", "Ge24": "H296 1.54, Si55 2.42, Si56 2.43, Si28 2.55", "As295": "H298 1.52, H297 1.52, Ge23 2.45", "H296": "Ge24 1.54"}, "loewdin_charges_e": {"Ge23": 0.03, "Ge24": 0.04, "As295": 0.04, "H296": -0.01, "mean of all atoms": 0.04}, "gap_eV": {"r²SCAN+rVV10": 1.42, "HSE06-D3(BJ)": 1.86}, "dipole_e_Å": 0.46}]}, "structures": {"about": "Positions in Å of the reacting groups and the atoms that hold them, with the vacuum along +z. The slab is periodic in its plane, so two bonded atoms may be printed a cell apart. The minima and saddles are r²SCAN+rVV10's.", "the path's start": "Ge23 7.76 10.67 13.50; Ge24 11.53 10.47 14.18; Si27 7.76 13.24 13.54; Si28 11.47 13.09 13.64; Si54 5.69 9.84 12.52; Si55 9.81 9.83 12.51; Si56 13.38 9.88 12.60; As295 7.87 9.80 15.87; H296 9.00 10.30 16.72; H297 8.03 8.32 16.04; H298 6.71 10.05 16.80", "the saddle": "Ge23 7.73 10.66 13.58; Ge24 11.51 10.51 14.09; Si27 7.76 13.22 13.55; Si28 11.46 13.11 13.62; Si54 5.69 9.84 12.55; Si55 9.75 9.85 12.47; Si56 13.41 9.87 12.60; As295 8.47 9.89 15.79; H296 10.09 10.07 15.57; H297 8.23 8.44 16.06; H298 7.94 10.52 17.05", "the path's end": "Ge23 7.70 10.61 13.78; Ge24 11.52 10.62 13.77; Si27 7.75 13.17 13.58; Si28 11.47 13.16 13.58; Si54 5.73 9.87 12.55; Si55 9.61 9.83 12.51; Si56 13.48 9.87 12.55; As295 7.85 9.83 16.09; H296 11.50 10.11 15.22; H297 7.51 8.40 15.69; H298 6.39 10.15 16.36"}, "run_times": ["relaxations with the learned potential PET-MAD and D3(BJ) (294 atoms): 78 s on 8 vCPUs (AMD EPYC).", "r²SCAN+rVV10 relaxation in our DFT code, with the learned potential PET-MAD choosing the steps, 3 runs (294 atoms): 285 to 1,421 s each on 16 vCPUs (AMD EPYC, Intel Xeon).", "a run of our DFT code that needed more memory, 5 runs (294 to 298 atoms): 146 to 692 s each on 16 vCPUs (AMD EPYC, Intel Xeon).", "r²SCAN+rVV10 single point in our DFT code, with a search for lower electronic states, 10 runs (294 to 298 atoms): 326 to 816 s each on 32 vCPUs (AMD EPYC, Intel Xeon).", "search for the step's paths with the learned potential PET-MAD and D3(BJ) (298 atoms): 7,911 s on 16 vCPUs (AMD EPYC).", "r²SCAN+rVV10 relaxation of a molecule in our DFT code, with the learned potential PET-MAD choosing the steps (4 atoms): 14 s on 8 vCPUs (AMD EPYC).", "r²SCAN+rVV10 single point of a molecule in our DFT code, with a search for lower electronic states (4 atoms): 15 s on 8 vCPUs (AMD EPYC).", "r²SCAN+rVV10 search for saddles and their ends in our DFT code, with the learned potential PET-MAD choosing the steps (298 atoms): 10,456 s on 32 vCPUs (AMD EPYC).", "r²SCAN+rVV10 relaxation in our DFT code, with the learned potential PET-MAD choosing the steps, 4 runs (298 atoms): 454 to 1,174 s each on 32 vCPUs (AMD EPYC, Intel Xeon).", "rev-vdW-DF2 single point of a molecule in our DFT code, with a search for lower electronic states (4 atoms): 11 s on 8 vCPUs (AMD EPYC).", "RPBE single point of a molecule in our DFT code, with a search for lower electronic states (4 atoms): 7 s on 8 vCPUs (AMD EPYC).", "HSE06-D3(BJ) single point of a molecule in our DFT code, with a search for lower electronic states (4 atoms): 12 s on 8 vCPUs (AMD EPYC).", "rev-vdW-DF2 single point in our DFT code, with a search for lower electronic states (294 atoms): 312 s on 32 vCPUs (AMD EPYC).", "RPBE single point in our DFT code, with a search for lower electronic states (294 atoms): 618 s on 16 vCPUs (AMD EPYC).", "HSE06-D3(BJ) single point in our DFT code, with a search for lower electronic states (294 atoms): 45 s on one H200.", "rev-vdW-DF2 single points on 3 structures in our DFT code, with a search for lower electronic states (298 atoms): 583 s on 32 vCPUs (AMD EPYC).", "RPBE single points on 3 structures in our DFT code, with a search for lower electronic states (298 atoms): 851 s on 16 vCPUs (AMD EPYC).", "HSE06-D3(BJ) single points on 3 structures in our DFT code, with a search for lower electronic states (298 atoms): 133 s on one H200.", "r²SCAN+rVV10 force constants by finite differences in our DFT code, 4 runs (294 to 298 atoms): 3,222 to 15,095 s each on 16 vCPUs (AMD EPYC, Intel Xeon).", "r²SCAN+rVV10 force constants by finite differences in our DFT code (4 atoms): 38 s on 8 vCPUs (AMD EPYC)."]}